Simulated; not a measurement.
{"formula": "CuZnPu2O8", "space_group": "Cmmm", "property": "Bader charges", "method": {"name": "r²SCAN+U (U = 1 eV on Pu), with Bader's analysis of the density", "program": "our DFT code", "known_error": "In our tests on over 100 crystals, our DFT code's and VASP's mean charges of an element differed by 0.01 e in the median, and by about 0.3 e at most, in perchlorates, where our DFT code's match a calculation with all the electrons."}, "notes": ["Sites are numbered by element in the order of the structure's list, and are given only where an element's atoms differ by 0.05 e or more.", "A Bader charge is not an oxidation state: in a salt it's usually smaller, and in an alloy it also counts how the atoms share the space.", "Our own script averages the atoms' charges, and gives any maximum of the density on a bond between two like atoms of a non-metal or metalloid to those atoms.", "The values leave out spin–orbit coupling.", "The remaining notes are on the crystal's structure and ground state.", "r²SCAN+U can choose the wrong magnetic order, or give one to a crystal that really has none."], "caution": "The crystal's structure or ground state is in some doubt; see the notes after the results.", "values": {"mean_charges_e": {"Cu": 1.3, "Zn": 1.43, "Pu": 2.72, "O": -1.02}, "charges_of_unlike_sites_e": {"O1": -1.08, "O2": -1.12, "O3": -0.94}, "mean_basin_volumes_Å3": {"Cu": 9.3, "Zn": 9.2, "Pu": 14.1, "O": 12.5}}, "structure": {"cell": {"a": 6.352, "b": 6.518, "c": 7.065}, "sites": [["Cu", "2a", 0, 0, 0], ["Zn", "2d", 0, 0, 0.5], ["Pu", "4l", 0, 0.5, 0.2492], ["O", "4g", 0.2937, 0, 0], ["O", "4h", 0.2976, 0, 0.5], ["O", "8n", 0, 0.2124, 0.2479]], "relaxed_in": "r²SCAN+U (U = 1 eV on Pu)", "starting_structure": "a calculated one from the Alexandria database"}, "ground_state": {"method": "r²SCAN+U", "program": "our DFT code", "energy_above_hull_meV_per_atom": 143, "magnetic_order": "antiferromagnetic"}, "notes_on_the_results": {"notes": ["The remaining notes are on the crystal's structure and ground state.", "The ground state's moments on plutonium are the spins alone, without the orbital moments that spin–orbit coupling brings. The real moments on plutonium, and their order, may be quite different, or they may vanish.", "An order of the f orbitals strains the crystal by up to 0.9% and shifts atoms by up to 0.09 Å, which is averaged out in the structure that is given.", "The crystal has moments on Cu, which has no U, and in our tests on such compounds the gap in r²SCAN+U was typically a third of HSE06's."]}, "run_times": {"this_property": ["Our DFT code, r²SCAN+U single point with Bader charges (24 atoms, 128 k-points, spin-polarised): 51 s on 16 vCPUs (AMD EPYC)."]}}